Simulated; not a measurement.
{"formula": "Y3AuC2", "space_group": "P6_3/mmc", "property": "Mössbauer parameters", "of": {"nucleus": "197Au"}, "method": {"name": "r²SCAN", "program": "dft", "known_error": "Those of linear gold(I) were 11 to 38% too small, and those of square-planar gold(III) up to 1.9 mm/s off, most of all where the measured one is near zero."}, "notes": ["Spin–orbit coupling is left out, which can move the gradients at and beside Au. In our tests it moved some heavy elements' by next to nothing, and Bi's in Bi₂Se₃ by over half.", "The line was fitted to shifts from −1.47 to +2.45 mm/s, so one outside that range may be further off."], "caution": "The crystal's structure or ground state is in some doubt; see the notes after the results.", "values": {"sites": {"Au": {"isomer_shift_mm_per_s": null, "quadrupole_splitting_mm_per_s": 0.95, "Vzz_1e21_V_per_m2": 8.99, "asymmetry": 0, "Vzz_axis": "along c"}}}, "structure": {"cell": {"a": 3.654, "c": 20.132}, "sites": [["Y", "2a", 0, 0, 0], ["Y", "4f", "1/3", "2/3", 0.1361], ["Au", "2b", 0, 0, 0.25], ["C", "4f", "1/3", "2/3", 0.5785]], "relaxed_in": "r²SCAN", "starting_structure": "a calculated one from the Open Quantum Materials Database"}, "ground_state": {"method": "r²SCAN", "program": "dft", "energy_above_hull_meV_per_atom": 72, "magnetic_order": "none"}, "notes_on_the_results": {"notes": ["The parameters are for atoms at rest. Velocities are for the γ ray of 77.3 keV. The splitting has the sign of eQVzz, for the ground level's tabulated quadrupole moment Q of +547 mb (Stone, IAEA, INDC(NDS)-0833, 2021).", "At Au the isomer shift comes out as +8.33 mm/s.", "By Löwdin's projections in the DFT code, Au's d orbitals hold 9.74 electrons, and dxy + dx²−y² − (dxz + dyz)/2 − dz² is +0.04, with z along the axis of Vzz. These counts move charge from anions to cations, so they compare only between sites with like neighbours, and to about 0.03 electron. A positive imbalance makes Vzz more positive, but uneven p orbitals, which aren't counted, often outweigh it.", "The isomer shift is against a source in Pt, from the density at the nucleus by a straight line that is fitted to the measured shifts of 12 sites. It misses those by nearly a fifth of their range, so the shift isn't given as a value.", "The remaining notes are on the crystal's structure and ground state.", "The ground state's bands, in r²SCAN, touch or overlap only slightly, and that functional can close a real gap."]}, "run_times": {"this_property": ["r²SCAN single point with electric field gradients (12 atoms, 1,156 k-points): 67 s on 4 vCPUs (Intel Xeon).", "r²SCAN single point with electric field gradients on a coarser k-mesh as a check (12 atoms, 588 k-points): 34 s on 4 vCPUs (Intel Xeon).", "r²SCAN single point (12 atoms, 588 k-points): 17 s on 4 vCPUs (AMD EPYC).", "Together these used 7.9 vCPU-minutes."]}}